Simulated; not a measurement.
{"property": "how strain changes a point defect's energies", "host": "zinc-blende ZnTe", "formula": "ZnTe", "defect": "Cl on a site of Te paired with P on a site of Te", "symbol": "Cl_Te–P_Te", "method": "Plane-wave PAW DFT, in a supercell of 256 sites with one k-point away from Γ, Gaussian smearing of 0.01 eV and no symmetry, at 0 K and without vibrations, dispersion or spin–orbit coupling. Each charge starts from its own lowest site, structure and spin, which a search of many sites, rebonded shapes and random moves had found in r²SCAN and HSE06, without strain and with an older build. HSE06 relaxed the atoms to 0.005 eV/Å without strain, and to 0.01 at each strain of the series. DD-r²SCAN and r²SCAN each moved the atoms again, without strain. Each method has its own lattice and elastic constants, and its cutoff's middle is 390 eV in HSE06, 450 eV in DD-r²SCAN and 450 eV in r²SCAN. DD-r²SCAN is a dielectric-dependent global hybrid on r²SCAN, whose 12.7% of exact exchange is the inverse of r²SCAN's optical permittivity. G₀W₀ gives only the slope of the host's gap, on r²SCAN's orbitals and lattice and among 6×6×6 k-points. Each relaxed cell was searched for lower electronic states. A strained one starts from the unstrained structure and magnetic order, so another form may come lower under strain. Dipoles come from the stress less the perfect supercell's, averaged over the defect's own symmetry.", "known_error": "Against measurements, and as a share of their mean size, HSE06 missed the volumes of 12 dopants in Si, Ge, GaAs and diamond by 20% on average, the pressure shifts of 16 levels in Si, Ge, GaAs and InP by 19%, and the traceless dipoles of 6 defects in Si and diamond by 26%, with every clear sign right. Most of those levels' shifts are largely the band's own. No other host was checked, and so no oxide or nitride.", "definitions": "Strain and stress are positive in tension. The conventional cell's a lies along x and its b in the plane of x and y, and tensors are listed as xx, yy, zz, yz, xz and xy. The elastic dipole is minus the formation energy's slope in the strain, with the atoms' chemical potentials fixed. The relaxation volume is that energy's slope in the pressure, where 1 Å³ is 6.24 meV/GPa. It's the crystal's change of volume at a fixed number of sites. An atom's listed neighbours are only its nearest, and may leave out bonds that are over about a tenth longer. Under biaxial strain the crystal is a film on the named plane with a free face, and under uniaxial stress a bar along the named direction with free sides, both by linear elasticity. Slopes are for the printed orientation under each equivalent plane or direction. The series takes at each sign the one that lowers the energy most, as if the defect could turn.", "notes": ["By the search it can also take the charge -2, at which it wasn't strained."], "host_crystal": {"space_group": "F-43m", "a_b_c_Å": {"HSE06": [6.146, 6.146, 6.146], "DD-r²SCAN": [6.111, 6.111, 6.111], "r²SCAN": [6.114, 6.114, 6.114]}, "volume_per_atom_Å3": {"HSE06": 29.02, "DD-r²SCAN": 28.53, "r²SCAN": 28.57}, "bulk_modulus_GPa": {"HSE06": 48, "DD-r²SCAN": 51, "r²SCAN": 50}, "elastic_constants_in_HSE06_GPa": {"C11": 69, "C12": 37, "C44": 32}, "band_gap_eV": {"HSE06": 2.16, "DD-r²SCAN": 2.5, "r²SCAN": 1.8}, "gap_under_pressure_meV_per_GPa": {"HSE06": 109.3, "DD-r²SCAN": 105.4, "r²SCAN": 101.0, "G₀W₀": 112.7}}, "states": [{"charge": 0, "net_spin_μB": 0, "structure_in_HSE06": {"point_group_within_0.04_Å": "m", "in_words": "One P has 4 Zn at 2.29 to 2.35 Å, and lies on a site of Te, which in the perfect crystal has 4 neighbours at a mean 2.66 Å. One Cl has 3 Zn at 2.55 to 2.63 Å, and lies 0.34 Å from a site of Te, which in the perfect crystal has 4 neighbours at a mean 2.66 Å. The host's other largest moves are Zn by 0.66 Å, Zn by 0.31 Å and Zn by 0.31 Å.", "nearest_atoms_Å": ["P -1.66 0.09 -1.67", "Cl 1.66 -0.09 1.66", "Zn -0.54 1.74 -0.54", "Zn -3.00 -1.23 -0.26", "Zn -0.26 -1.23 -3.00", "Zn -3.02 1.45 -3.02", "Zn 3.03 1.59 3.03", "Zn -0.07 -1.49 3.03", "Zn 3.04 -1.50 -0.07"]}, "Bader_charges_and_volumes_in_HSE06": "P -0.92 e and 30.0 Å³; Cl -0.70 e and 33.6 Å³; the perfect host's Te -0.64 e and 41.0 Å³; the perfect host's Zn +0.64 e and 17.0 Å³", "elastic_dipole_eV": {"HSE06": [-5.4, -6.0, -5.4, -1.2, 1.6, -1.2], "DD-r²SCAN": [-6.1, -6.7, -6.1, -1.1, 1.6, -1.1], "r²SCAN": [-6.1, -6.7, -6.1, -1.1, 1.6, -1.1]}, "relaxation_volume_Å3": {"HSE06": -18.8, "DD-r²SCAN": -19.9, "r²SCAN": -20.3}, "slopes_of_the_formation_energy": {"meV_per_%_of_biaxial_strain": {"(0 0 1), (1 0 0)": {"HSE06": 56, "DD-r²SCAN": 62, "r²SCAN": 62}, "(0 1 0)": {"HSE06": 43, "DD-r²SCAN": 49, "r²SCAN": 49}}, "meV_per_%_of_strain_under_uniaxial_stress": {"[1 1 0], [0 1 1]": {"HSE06": 40, "DD-r²SCAN": 42, "r²SCAN": 42}, "[1 -1 0], [0 1 -1]": {"HSE06": 15, "DD-r²SCAN": 19, "r²SCAN": 20}, "[1 0 -1]": {"HSE06": 38, "DD-r²SCAN": 40, "r²SCAN": 40}, "[1 0 1]": {"HSE06": 4, "DD-r²SCAN": 8, "r²SCAN": 8}}}}], "agreement_of_the_methods": "Each of the defect's volumes and slopes has 3 methods. Of the 7 that aren't close to zero, they agree on every sign, and their range is a median 10% of the largest size. ", "series_in_HSE06": {"hydrostatic_pressure": {"volume_change_%": [-1.5, 0.0, 1.5], "pressure_GPa": [0.74, 0.0, -0.69], "band_gap_eV": [2.234, 2.156, 2.078], "charge_0": {"change_in_formation_energy_meV": [-88, 0, 79], "mean_distance_from_P_to_its_4_nearest_Zn_Å": [2.322, 2.331, 2.34], "mean_distance_from_Cl_to_its_3_nearest_Zn_Å": [2.582, 2.599, 2.618]}}, "biaxial_strain_on_(0 0 1)_unless_another_is_named": {"strain_%": [-2.0, -1.0, 0.0, 1.0, 2.0], "stress_GPa": [-1.41, -0.68, 0.0, 0.64, 1.24], "volume_change_per_unit_strain": 0.93, "band_gap_eV": [2.187, 2.174, 2.156, 2.055, 1.957], "charge_0": {"plane": ["(0 0 1)", "(0 0 1)", null, "(0 1 0)", "(0 1 0)"], "change_in_formation_energy_meV": [-129, -60, 0, 38, 69], "mean_distance_from_P_to_its_4_nearest_Zn_Å": [2.319, 2.325, 2.331, 2.335, 2.34], "mean_distance_from_Cl_to_its_3_nearest_Zn_Å": [2.581, 2.59, 2.599, 2.613, 2.626]}}, "uniaxial_stress_along_[1 1 0]_unless_another_is_named": {"strain_%": [-1.0, 0.0, 1.0], "stress_GPa": [-0.66, 0.0, 0.64], "volume_change_per_unit_strain": 0.46, "band_gap_eV": [2.129, 2.156, 2.106], "charge_0": {"direction": ["[1 1 0]", null, "[1 0 1]"], "change_in_formation_energy_meV": [-41, 0, 2], "mean_distance_from_P_to_its_4_nearest_Zn_Å": [2.328, 2.331, 2.332], "mean_distance_from_Cl_to_its_3_nearest_Zn_Å": [2.593, 2.599, 2.599]}}}, "run_times": ["HSE06 relaxation and search for lower states of the perfect supercell, in the DFT code (256 atoms): 110 s on one H100.", "HSE06 relaxation and search for lower states, in the DFT code (256 atoms): 120 s on one H100.", "HSE06 relaxations and searches for lower states under strain of the perfect supercell, in the DFT code, 5 runs (256 atoms): 215 to 430 s each on one H100.", "HSE06 relaxations and searches for lower states under strain, in the DFT code (256 atoms): 880 s on one H100.", "DD-r²SCAN relaxation and search for lower states of the perfect supercell, in the DFT code (256 atoms): 155 s on one H100.", "DD-r²SCAN relaxation and search for lower states, in the DFT code (256 atoms): 167 s on one H100.", "r²SCAN relaxation and search for lower states of the perfect supercell, in the DFT code (256 atoms): 494 s on 32 vCPUs (AMD EPYC).", "r²SCAN relaxation and search for lower states, in the DFT code (256 atoms): 830 s on 32 vCPUs (AMD EPYC 9755)."]}